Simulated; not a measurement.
{"step": "Si2H6* + Cl* → SiH3SiH2* + HCl*", "face": "tetragonal MoSi₂(112)", "about": "Part of a network of reactions for the thermal atomic layer deposition of MoSi2 on itself. The slab was cut from the crystal at rev-vdW-DF2's lattice (a = 3.215, c = 7.867 Å), and is 8.3 Å thick, with its lowest 57% of atoms held and Si outermost. In rev-vdW-DF2 it had the lowest surface energy of 19 endings of 9 low-index faces that aren't polar, each in its smallest cell, at chemical potentials midway between those of the film's equilibria with its two neighbouring solids. In rev-vdW-DF2's tests of this slab with Cl, CO and an adatom, a finer k-mesh than the energies' moved an energy of adsorption by up to 0.02 eV (1.8%), a wider cell (where the site was the same) by 0.03 eV (2.3%), and more held layers by 0.09 eV (7.4%), where the percentages are of those energies' mean size. Its outer atoms shift off their symmetric places, in patterns that lie within 0.02 eV a cell of one another. The film is taken to be this form of the crystal, though it may grow in another, or be amorphous.", "method": "Plane-wave PAW DFT in our DFT code. rev-vdW-DF2 made the structures and vibrations, from starts that learned potentials proposed, and r²SCAN+rVV10, optB88-vdW and RPBE are single points on those structures. optB88-vdW is close kin to rev-vdW-DF2, so their agreement shows little, and RPBE has no dispersion, so it binds large fragments too weakly. A star marks what is adsorbed. Each fragment is alone in its cell on a clean face, where a film that grows is crowded and rough. Energies are electronic, with no zero-point energy unless they say so. The slab is Mo24Si60, with its lowest 48 atoms held, in a cell of 1.24 nm² by 25 Å, with a dipole correction. Its k-mesh is 2×2 shifted for structures and 3×3 for energies, which are extrapolated from a Gaussian smearing of 0.2 eV. Each energy had a search for lower electronic states. rev-vdW-DF2's also tested for a magnet, and the other methods have spin only where it found one. Wavenumbers are with the slab held still, so by the reduced mass the stretch of a bond to one of its atoms is too low, by up to about half where that atom is much the lighter. Reactants and products are each at their lowest found, and apart, from runs that aren't among those timed here. For a metal complex that any cycle doses, a whole silane, H2, O2, O3 and N2O, that is only among the forms in which it lands from the gas. Atoms count as bonded within 1.22 times the sum of their covalent radii plus 0.1 Å, and hollows of different stacking aren't told apart.", "search": "The learned potential PET-MAD began 18 scans and 40 guesses with the bonds half made, and refined the lowest, which it also tried at 24 other places. Another learned potential climbed from 32 copies of the lowest tops. DFT tried 3 of the lowest paths, and a lower one may exist. Moves between sites and conformers are taken to be faster than the step. One calculator jumped between all these structures, which is the likely cause of any warning on its trajectory's energy.", "known_errors": ["Against 15 barriers of small molecules on Ru, Rh, Ir and NiAl, derived from measurements (three are those of functionals that match molecular beams, one of them RPBE), the mean absolute error was 0.41 eV (46% of the mean size) in rev-vdW-DF2, 0.50 (55%) in r²SCAN+rVV10, 0.35 (39%) in optB88-vdW and 0.16 (18%) in RPBE. On average rev-vdW-DF2 put the 7 from the gas 0.56 eV (77%) too low, the 5 splittings on the surface 0.29 eV (31%) too low and the 3 recombinations 0.28 eV (22%) too high. In rev-vdW-DF2, 29 differences between them of over 0.2 eV (0.87 on average) were 58% off, and 86% had the right sign. So rev-vdW-DF2 missed our pass mark (0.2 eV and 25%, with differences under 50% off and 85% right in sign). RPBE met it. Trends between faces are barely tested. No measured case had a halogen, a precursor or a large ligand, or was on Mo or a silicide.", "A random 162 steps were searched again on PET-MAD alone, about three times as hard and from another seed. In rev-vdW-DF2 its top was over 0.1 eV lower (about 14% of a typical barrier) in 24, and that much higher in 11. Only 10 of the lower ones were converged saddles that lead to the products, and those were at most 0.5 eV lower.", "As a test of the program alone, VASP made r²SCAN+rVV10 single points on the same structures for 1099 steps of smaller fragments without spin. Its barriers differed from our DFT code's by a mean 0.004 eV (0.6% of their mean size), and by at most 0.03."], "outcome": "The top is a saddle that was converged on DFT's forces, with a negative curvature along its mode. DFT relaxations from its two sides gave the structures before and after it. Those could stop at 0.05 eV/Å, so either may be a shelf and no true minimum.", "top_above_the_reactants_eV": {"rev-vdW-DF2": 1.41, "r²SCAN+rVV10": 1.5, "optB88-vdW": 1.51, "RPBE": 1.63, "range": "0.22 eV, 15% of their mean size (0.10 eV without RPBE)"}, "reaction_energy_eV": {"rev-vdW-DF2": 0.6, "r²SCAN+rVV10": 0.61, "optB88-vdW": 0.66, "RPBE": 0.57, "range": "0.09 eV, 15% of their mean size (0.06 eV without RPBE)", "signs": "agree"}, "rates": {"about": "By transition-state theory, at kT/h over the highest in free energy of the top and the two sides, with no tunnelling, diffusion or count of equivalent paths. Where two fragments meet, a constant is per site, and is to be multiplied by both coverages. The adsorbate's atoms vibrate harmonically on a rigid slab, with imaginary modes and those under 50 cm⁻¹ raised to that, which understates the entropy of what is loosely bound.", "°C": [200, 300, 400], "forward": {"rev-vdW-DF2_zero_point_change_to_the_top_eV": -0.1, "rev-vdW-DF2_prefactor_over_the_top_at_300_°C_per_s": "9.5e+11", "log10_rate_constant_per_s": {"rev-vdW-DF2": [-2.0, 0.5, 2.2], "r²SCAN+rVV10": [-3.0, -0.4, 1.5], "optB88-vdW": [-3.1, -0.5, 1.4], "RPBE": [-4.3, -1.5, 0.6], "range": [2.3, 2.0, 1.6], "range_without_RPBE": [1.1, 1.0, 0.8]}}, "backward": {"rev-vdW-DF2_zero_point_change_to_the_top_eV": -0.07, "rev-vdW-DF2_prefactor_over_the_top_at_300_°C_per_s": "5.0e+11", "log10_rate_constant_per_s": {"rev-vdW-DF2": [3.8, 5.2, 6.1], "r²SCAN+rVV10": [3.0, 4.5, 5.5], "optB88-vdW": [3.3, 4.8, 5.8], "RPBE": [1.2, 3.0, 4.3], "range": [2.6, 2.2, 1.8], "range_without_RPBE": [0.8, 0.7, 0.6]}}}, "in_rev-vdW-DF2": {"apart": {"Si2H6*": "no bond to the slab", "Cl*": "Cl to 1 Si", "HCl*": "no bond to the slab", "SiH3SiH2*": "Si to 1 Si"}, "along_the_path": {"before": {"eV_against_the_top_on_the_structures_mesh": -0.8, "parting_Si1–H2_Å": 1.5, "forming_H2–Cl9_Å": 3.52, "bonded": "Cl to 1 Si"}, "top": {"eV_against_the_top_on_the_structures_mesh": 0.0, "parting_Si1–H2_Å": 1.79, "forming_H2–Cl9_Å": 1.69, "bonded": "Si to 1 Si; Cl to 1 Si"}, "after": {"eV_against_the_top_on_the_structures_mesh": -0.81, "parting_Si1–H2_Å": 3.76, "forming_H2–Cl9_Å": 1.32, "bonded": "Si to 1 Si"}}, "at_the_top": {"bonds_to_the_slab_Å": {"Si1–Si(s)": [2.54], "Cl9–Si(s)": [2.59]}, "own_bonds_Å": {"Si1–H2": 1.79, "Si1–H3": 1.5, "Si1–H4": 1.5, "Si1–Si5": 2.35, "Si5–H6": 1.49, "Si5–H7": 1.49, "Si5–H8": 1.5, "H2–Cl9": 1.69}, "bader_charge_e": -0.4, "bader_charges_e": {"Si1": 1.36, "H2": -0.09, "H3": -0.62, "H4": -0.61, "Si5": 2.02, "H6": -0.65, "H7": -0.64, "H8": -0.65, "Cl9": -0.51}, "work_function_eV": {"clean": 4.58, "with_it": 4.67}, "largest_move_of_a_slab_atom_Å": 0.13, "wavenumbers_cm-1": "792i 42 51 57 78 94 134 143 206 239 396 419 462 487 552 635 724 842 887 897 909 1062 2093 2107 2132 2144 2161", "structure_Å": "Si1 0.00 0.00 2.47; H2 0.02 -1.67 1.81; H3 -0.59 1.31 2.05; H4 -0.89 -0.56 3.54; Si5 2.25 0.16 3.14; H6 3.07 -0.77 2.30; H7 2.39 -0.21 4.57; H8 2.75 1.56 2.94; Cl9 0.33 -3.28 2.22; Si(s) 0.04 -0.73 0.04; Si(s) 0.65 -3.12 -0.35"}}, "notes": ["Si2H6* is taken as it lands from the gas, with no full bond from its Si to the slab. A form with one may be much lower, and may be the one in which it lands on another face."], "run_times": ["a search for a fragment's poses with the learned potential PET-MAD (92 atoms): 175 s on 16 vCPUs (AMD EPYC).", "a search for a step's saddles with the learned potential PET-MAD (93 atoms): 2,039 s on 16 vCPUs (AMD EPYC).", "rev-vdW-DF2 search for a saddle and its ends in our DFT code, with the learned potential PET-MAD choosing the steps (93 atoms): 932 s on 16 vCPUs (AMD EPYC).", "rev-vdW-DF2 relaxation of a slab in our DFT code (84 atoms): 23 s on 16 vCPUs (AMD EPYC).", "rev-vdW-DF2 single point on a slab in our DFT code, with a search for lower electronic states, 3 runs (84 to 93 atoms): 16 to 195 s each on 16 vCPUs (AMD EPYC).", "r²SCAN+rVV10 single point on a slab in our DFT code, with a search for lower electronic states, 2 runs (84 to 93 atoms): 92 to 126 s each on 16 vCPUs (AMD EPYC).", "optB88-vdW single point on a slab in our DFT code, with a search for lower electronic states, 2 runs (84 to 93 atoms): 29 to 48 s each on 16 vCPUs (AMD EPYC).", "RPBE single point on a slab in our DFT code, with a search for lower electronic states, 2 runs (84 to 93 atoms): 26 to 41 s each on 16 vCPUs (AMD EPYC).", "searches for saddles and their ends with a learned potential, and not DFT (93 atoms): 17 s on one shared H100.", "rev-vdW-DF2 force constants of an adsorbate by finite differences in our DFT code, 2 runs (93 atoms): 364 to 385 s each on 16 vCPUs (AMD EPYC)."]}